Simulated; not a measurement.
{"formula": "CsNaPuF6", "space_group": "P-31c", "property": "magnetic ground state among collinear orders", "method": {"name": "r²SCAN", "program": "dft", "known_error": "On compounds of Ce, Yb and the actinides in our tests, it told rightly whether a magnet has a net moment or is an antiferromagnet in 29 of 41, and gave moments to 30 of 43 that have no magnetic order."}, "notes": ["The moments are spins alone, and a site's is that within a sphere whose radius is about 0.4 of its atom's shortest bond.", "The values with spin–orbit coupling rest on a further run, with no atom moved and the spins started along c. All the others leave it out. A small change in an actinide's spin doesn't show that the coupling matters little.", "A partly filled 5f shell has several states in r²SCAN, and a calculation can end in one that is up to 0.1 eV per atom above the lowest, with another gap and another ranking of the magnetic orders.", "The moments on plutonium are the spins alone, without the orbital moment, which opposes the spin and is usually as large or larger. The real moments on plutonium, and their order, may be quite different, or they may vanish.", "r²SCAN puts the filled 5f levels of plutonium too high and the empty ones too low, so the real gap may be much wider than r²SCAN's, as it was by 1.5 to 2 eV in our tests of three dioxides.", "With spin–orbit coupling a gap in r²SCAN is usually too narrow, so it needn't be nearer the real one than the gap without."], "caution": "Some of these results are doubtful; see the notes after them.", "structure": {"cell": {"a": 6.071, "c": 12.523}, "sites": [["Cs", "2b", 0, 0, 0], ["Na", "2c", "1/3", "2/3", 0.25], ["Pu", "2d", "2/3", "1/3", 0.25], ["F", "12i", 0.0175, 0.3879, 0.6563]], "relaxed_in": "r²SCAN", "starting_structure": "a calculated one from the Alexandria database"}, "values": {"magnetic_order": "ferromagnetic", "kind_of_order_is_decided_in_this_method": false, "net_moment_μB_per_formula_unit": 4.0, "magnetisation_T": 0.23, "site_moments_μB": {"Pu": 3.5}, "with_spin_orbit": {"sizes_of_spin_moments_μB": {"Pu": 3.35}, "net_spin_moment_μB_per_formula_unit": 3.86}, "without_it_on_the_same_k_points": {"sizes_of_spin_moments_μB": {"Pu": 3.5}, "net_spin_moment_μB_per_formula_unit": 4.0}, "list_of_orders_from_another_structure_or_filling": [{"order": "spins opposed in 2/3 of the Pu–Pu pairs at 6.05 Å and 2/3 at 7.20 Å", "energy_meV_per_magnetic_atom": -124}, {"order": "parallel spins", "energy_meV_per_magnetic_atom": 0}, {"order": "spins opposed in none of the Pu–Pu pairs at 6.05 Å and half at 7.20 Å", "energy_meV_per_magnetic_atom": 0.0}, {"order": "spins opposed in none of the Pu–Pu pairs at 6.05 Å and all at 7.20 Å", "energy_meV_per_magnetic_atom": 0.0}]}, "ground_state": {"method": "r²SCAN", "program": "dft", "energy_above_hull_meV_per_atom": null}, "notes_on_the_results": {"notes": ["By their coarse meshes of k-points, the list's energies can be several meV off.", "The magnetic order is undecided, since the lowest states are too close to rank with confidence. One of them has opposed spins and no net moment, and the values are for another.", "This is the lowest state found from six collinear starts. The list's distances and energies, per Pu, are from rougher runs with fewer k-points, on the structure to which parallel spins first relaxed. With the two compared states relaxed and with the full k-points, the best other state (spins opposed in none of the pairs at 6.05 Å and all at 7.20 Å) lies within 0.1 meV per Pu of it. The list leaves out further states, from 0.0 up.", "Parallel spins gain 142 meV per Pu by a distortion that changes the crystal's symmetry, to which an opposed order led, and the comparison allows for that. Much of that gain may come from another filling of the f orbitals, and not from the atoms' moves.", "A distortion to a lower symmetry strains the crystal by up to 2.4% and shifts atoms by up to 0.07 Å, which is averaged out in the structure that is given.", "The list is from before parallel spins gained 142 meV per Pu, so its differences hold much of that gain, and aren't couplings of the spins.", "A run with spin–orbit coupling can settle in several states, so it was started both afresh and from the saved density of a run without the coupling. The start from the density gives the values with the coupling, since it ended 60 meV per Pu atom below the fresh start, which had a gap of 1.58 eV. These starts can't rule out a still lower state. Each run that read the density was on the DFT code, and its time includes a repeat of the run that saved it."]}}